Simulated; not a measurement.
{"formula": "La2CoNiGe4", "space_group": "Amm2", "property": "magnetic moments under pressure", "method": {"name": "r²SCAN, from cells of slightly less and more volume with the shape and atoms relaxed, at 0 K", "program": "dft", "known_error": "In our tests of r²SCAN on three strongly magnetic metals, the net moment's fall with pressure was within 12% of the measured one in two of them, but three times too small in YFe₂, and in 29 crystals whose d ln m/d ln V was 1 or more, another meta-GGA found no magnetic order in half, and typically differed by a factor of two in the rest."}, "caution": "The crystal's structure or ground state is in some doubt; see the notes after the results.", "values": {"log_moment_slope_with_log_volume": 2.8, "hydrostatic_bulk_modulus_GPa": 96.1}, "structure": {"cell": {"a": 4.225, "b": 4.32, "c": 16.976}, "sites": [["La", "2a", 0, 0, 0], ["La", "2b", 0.5, 0, 0.218], ["Co", "2a", 0, 0, 0.7897], ["Ni", "2b", 0.5, 0, 0.4264], ["Ge", "2a", 0, 0, 0.359], ["Ge", "2a", 0, 0, 0.6517], ["Ge", "2b", 0.5, 0, 0.5648], ["Ge", "2b", 0.5, 0, 0.8589]], "relaxed_in": "r²SCAN", "starting_structure": "a calculated one from the Open Quantum Materials Database"}, "ground_state": {"method": "r²SCAN", "program": "dft", "energy_above_hull_meV_per_atom": 0, "magnetic_order": "antiferromagnetic"}, "notes_on_the_results": {"notes": ["With 2% less and more volume (steps of 0.02 in ln V), and the shape and atoms relaxed, in the same magnetic order, the pressure changes by +2.01 and −1.83 GPa, which is a bulk modulus of 96.1 GPa. Each 1% of volume changes a by 0.30%, b by 0.40% and c by 0.30%.", "The integral of the spin density's size, which is 0.21 μB per atom, changes by −5.95% when squeezed and by +5.26% when stretched, so d ln m/d ln V is 2.80.", "The remaining notes are on the crystal's structure and ground state.", "Only some starts reach its moments, and DFT often gives such a metal moments that the real one lacks, so this one's may not be real."]}, "run_times": {"this_property": ["r²SCAN relaxation in a fixed cell, 7 runs (16 atoms, 288 k-points, spin-polarised): from 2.2 min (2 steps) to 4.0 min (4 steps) on 16 vCPUs (AMD EPYC), summing to 21 min."]}}